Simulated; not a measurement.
{"formula": "MgIn4Sn5", "space_group": "P4/mmm", "property": "Mössbauer parameters", "of": {"nucleus": "119Sn"}, "method": {"name": "r²SCAN", "program": "dft", "known_error": "In our tests its isomer shifts missed 27 measured ones by 0.12 mm/s on average, and its splittings were typically a quarter off, and too large for tin(II)."}, "notes": ["The parameters are for atoms at rest. Velocities are for the γ ray of 23.87 keV. The splitting has the sign of eQVzz, for the excited level's tabulated quadrupole moment Q of −132 mb (Stone, IAEA, INDC(NDS)-0833, 2021). A site's number counts its element's sites in the structure's order.", "The isomer shift is against CaSnO₃ or SnO₂, from the density at the nucleus by a straight line that is fitted to the measured shifts of 27 sites. How well it ranks similar crystals hasn't been tested.", "Spin–orbit coupling is left out, which can move the gradients at and beside In and Sn. In our tests it moved some heavy elements' by next to nothing, and Bi's in Bi₂Se₃ by over half.", "The remaining notes are on the crystal's structure and ground state.", "r²SCAN puts grey tin, the reference for Sn, about 0.1 eV per atom too far below white tin, the metal (against the real difference in Mehl et al., arXiv:2010.07168). So a metal's formation energy can be about 0.1 eV too high for each Sn atom, as our fit to measured intermetallics also finds, with a wide scatter. That changes its energy above the hull only where elemental Sn is a competing phase."], "structure": {"cell": {"a": 4.048, "c": 16.014}, "sites": [["Mg", "1a", 0, 0, 0], ["In", "2g", 0, 0, 0.1949], ["In", "2g", 0, 0, 0.3974], ["Sn", "1d", 0.5, 0.5, 0.5], ["Sn", "2h", 0.5, 0.5, 0.0956], ["Sn", "2h", 0.5, 0.5, 0.2952]], "relaxed_in": "r²SCAN", "starting_structure": "a calculated one from the Alexandria database"}, "values": {"sites": {"Sn1": {"isomer_shift_mm_per_s": 2.84, "quadrupole_splitting_mm_per_s": -0.12, "Vzz_1e21_V_per_m2": 1.49, "asymmetry": 0, "Vzz_axis": "along c (towards a neighbouring Sn)"}, "Sn2": {"isomer_shift_mm_per_s": 2.64, "quadrupole_splitting_mm_per_s": -0.18, "Vzz_1e21_V_per_m2": 2.2, "asymmetry": 0, "Vzz_axis": "along c (towards a neighbouring Sn)"}, "Sn3": {"isomer_shift_mm_per_s": 2.82, "quadrupole_splitting_mm_per_s": -0.06, "Vzz_1e21_V_per_m2": 0.7, "asymmetry": 0, "Vzz_axis": "along c (towards a neighbouring Sn)"}}, "mean_isomer_shift_mm_per_s": 2.75}, "ground_state": {"method": "r²SCAN", "program": "dft", "energy_above_hull_meV_per_atom": 135, "magnetic_order": "none"}, "notes_on_the_results": {"notes": ["At Sn1, a coarser mesh of k-points changes the quadrupole splitting by 0.03 mm/s.", "At Sn3, a coarser mesh of k-points changes the quadrupole splitting by 0.01 mm/s.", "By Löwdin's projections, Sn1's valence shell holds 1.59 s and 2.29 p electrons, of which the p orbital along the axis of Vzz holds 0.74 electrons, and the two across it 0.77 each on average; Sn2's valence shell holds 1.63 s and 2.77 p electrons, of which the p orbital along the axis of Vzz holds 0.85 electrons, and the two across it 0.96 each on average; Sn3's valence shell holds 1.58 s and 2.30 p electrons, of which the p orbital along the axis of Vzz holds 0.76 electrons, and the two across it 0.77 each on average. These counts move charge from anions to cations, so they compare only between sites with like neighbours, and to about 0.03 electron. In our tests an imbalance of under 0.2 electron followed the gradient poorly. In a few test crystals an s electron was worth about +3.6 mm/s of shift, and a p electron −0.4."]}, "run_times": {"this_property": ["r²SCAN single point with electric field gradients, 2 runs (10 atoms): 9 s (726 k-points) and 15 s (1,536 k-points) on 16 vCPUs (AMD EPYC).", "r²SCAN single point (10 atoms, 324 k-points): 22 s on 4 vCPUs (AMD EPYC).", "Together these used 7.9 vCPU-minutes."]}}